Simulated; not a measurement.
{"formula": "Mg2Ti3VS8", "space_group": "Cm", "property": "magnetic moments under pressure", "method": {"name": "r²SCAN, from cells of slightly less and more volume with the shape and atoms relaxed, at 0 K", "program": "dft", "known_error": "In our tests of r²SCAN on three strongly magnetic metals, the net moment's fall with pressure was within 12% of the measured one in two of them, but three times too small in YFe₂, and in 29 crystals whose d ln m/d ln V was 1 or more, another meta-GGA found no magnetic order in half, and typically differed by a factor of two in the rest."}, "notes": ["The remaining notes are on the crystal's structure and ground state.", "Without a U, r²SCAN can turn an insulating sulfide or selenide with moments into a metal, as r²SCAN did GaV₄S₈ in our tests, though most such metals had no gap in HSE06 either.", "r²SCAN can give a metal moments that are too large, or that the real one lacks, and can choose the wrong order."], "values": {"log_moment_slope_with_log_volume": 0.17, "hydrostatic_bulk_modulus_GPa": 81.6}, "structure": {"cell": {"a": 12.583, "b": 7.287, "c": 7.328, "beta": 125.25}, "sites": [["Mg", "2a", 0, 0, 0], ["Mg", "2a", 0.2491, 0, 0.7451], ["Ti", "2a", 0.6102, 0, 0.3857], ["Ti", "4b", 0.3577, 0.2641, 0.36], ["V", "2a", 0.6198, 0, 0.8675], ["S", "2a", 0.3686, 0, 0.1481], ["S", "2a", 0.3763, 0, 0.5974], ["S", "2a", 0.8543, 0, 0.5979], ["S", "2a", 0.8608, 0, 0.1267], ["S", "4b", 0.1031, 0.261, 0.6096], ["S", "4b", 0.1216, 0.2791, 0.1304]], "relaxed_in": "r²SCAN", "starting_structure": "a calculated one from the Materials Project"}, "ground_state": {"method": "r²SCAN", "program": "dft", "energy_above_hull_meV_per_atom": 57, "magnetic_order": "ferromagnetic"}, "notes_on_the_results": {"notes": ["With 2% less and more volume (steps of 0.02 in ln V), and the shape and atoms relaxed, in the same magnetic order, the pressure changes by +1.69 and −1.57 GPa, which is a bulk modulus of 81.6 GPa. Each 1% of volume changes a by 0.37%, b by 0.29% and c by 0.31%, and the angles too.", "The integral of the spin density's size, which is 0.40 μB per atom, changes by −0.32% when squeezed and by +0.36% when stretched, so d ln m/d ln V is 0.17. The net moment doesn't change.", "The remaining notes are on the crystal's structure and ground state.", "The crystal's relaxation began in space group R-3m with 14 atoms in the primitive cell, and didn't keep that symmetry."]}, "run_times": {"this_property": ["r²SCAN relaxation in a fixed cell, 9 runs (28 atoms, 192 k-points, spin-polarised): from 99 s (3 steps) to 10 min (6 steps) on 16 vCPUs, summing to 29 min."]}}